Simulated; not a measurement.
{"formula": "NiAu5", "space_group": "Cmmm", "property": "magnetic moments under pressure", "method": {"name": "r²SCAN, from cells of slightly less and more volume with the shape and atoms relaxed, at 0 K", "program": "dft", "known_error": "In our tests of r²SCAN on three strongly magnetic metals, the net moment's fall with pressure was within 12% of the measured one in two of them, but three times too small in YFe₂, and in 29 crystals whose d ln m/d ln V was 1 or more, another meta-GGA found no magnetic order in half, and typically differed by a factor of two in the rest."}, "notes": ["The values leave out spin–orbit coupling."], "caution": "Some of these results are doubtful; see the notes after them.", "values": {"log_moment_slope_with_log_volume": null, "hydrostatic_bulk_modulus_GPa": 148}, "structure": {"cell": {"a": 4.084, "b": 12.153, "c": 3.965}, "sites": [["Ni", "2a", 0, 0, 0], ["Au", "2c", 0.5, 0, 0.5], ["Au", "4i", 0, 0.3376, 0], ["Au", "4j", 0, 0.1598, 0.5]], "relaxed_in": "r²SCAN", "starting_structure": "a calculated one from the Alexandria database"}, "ground_state": {"method": "r²SCAN", "program": "dft", "energy_above_hull_meV_per_atom": 66, "magnetic_order": "antiferromagnetic", "kind_of_order_is_decided_in_this_method": false}, "notes_on_the_results": {"notes": ["With 2% less and more volume (steps of 0.02 in ln V), and the shape and atoms relaxed, in the same magnetic order, the pressure changes by +3.07 and −2.86 GPa, which is a bulk modulus of 148 GPa. Each 1% of volume changes a by 0.57%, b by 0.42% and c by 0.01%.", "The integral of the spin density's size, which is 0.12 μB per atom, changes by −35.62% when squeezed and by +16.88% when stretched. Those make no single slope, as where the spin state changes. The squeezed side alone gives a d ln m/d ln V of 17.81 and the stretched side 8.44, and neither counts as a result.", "The remaining notes are on the crystal's structure and ground state.", "The magnetic order is undecided, since the lowest states are too close to rank with confidence. Only some starts reach its moments, and DFT often gives such a metal moments that the real one lacks, so this one's may not be real."]}, "run_times": {"this_property": ["r²SCAN relaxation in a fixed cell, 11 runs (12 atoms, 486 k-points, spin-polarised): from 56 s to 3.6 min (both of those: 3 steps) on 16 vCPUs, summing to 22 min."]}}